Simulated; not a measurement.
{"formula": "Sn3AsSe2", "space_group": "I4/mmm", "property": "electric field gradients and quadrupole couplings", "method": {"name": "r²SCAN+rVV10", "program": "dft", "known_error": "In our tests on 74 crystals, 83 quadrupole couplings of various elements lay typically 10% from the measured ones, and within 25% four times in five, though small ones can be far off."}, "notes": ["The gradients are for atoms at rest. Vzz is the tensor's principal value of largest size. A coupling is the size of eQVzz/h, for the isotope's tabulated quadrupole moment Q (Stone, IAEA, INDC(NDS)-0833, 2021). A site's number counts its element's sites in the structure's order.", "Spin–orbit coupling is left out, which can move the gradients at and beside Sn. In our tests it moved some heavy elements' by next to nothing, and Bi's in Bi₂Se₃ by over half."], "caution": "Some of these results are doubtful; see the notes after them.", "values": {"sites": {"Sn1": {"Vzz_1e21_V_per_m2": 11.8, "asymmetry": 0.0}, "Sn2": {"Vzz_1e21_V_per_m2": -4.42, "asymmetry": 0.0}, "As": {"Vzz_1e21_V_per_m2": -6.39, "asymmetry": 0.0, "Vzz_axis": "along c (towards a neighbouring Sn)", "isotope": "75As", "quadrupole_coupling_size_MHz": 48.1, "highest_NQR_line_MHz": 24.0}, "Se": {"Vzz_1e21_V_per_m2": -2.94, "asymmetry": 0.0}}}, "structure": {"cell": {"a": 4.14, "c": 17.946}, "sites": [["Sn", "2a", 0, 0, 0], ["Sn", "4e", 0, 0, 0.3392], ["As", "2b", 0, 0, 0.5], ["Se", "4e", 0, 0, 0.1646]], "relaxed_in": "r²SCAN+rVV10", "starting_structure": "a calculated one from the Alexandria database"}, "ground_state": {"method": "r²SCAN+rVV10", "program": "dft", "energy_above_hull_meV_per_atom": 52, "magnetic_order": "none"}, "notes_on_the_results": {"notes": ["By Löwdin's projections, As's p orbital along the axis of Vzz holds 1.26 electrons, and the two across it 1.18 each on average. These counts move charge from anions to cations, so they compare only between sites with like neighbours, and to about 0.03 electron. In our tests an imbalance of under 0.2 electron followed the gradient poorly.", "At Sn1, Sn2 and Se, a coarser mesh of k-points may change the gradient by up to a quarter, or by 0.04 × 10²¹ V/m² where it is small."]}, "run_times": {"this_property": ["r²SCAN+rVV10 single point with electric field gradients (6 atoms, 2,700 k-points): 18 s on 16 vCPUs (AMD EPYC).", "r²SCAN+rVV10 single point with electric field gradients (6 atoms, 1,125 k-points): 21 s on 4 vCPUs (AMD EPYC).", "r²SCAN+rVV10 single point (6 atoms, 576 k-points): 17 s on 4 vCPUs (AMD EPYC).", "Together these used 7.3 vCPU-minutes."]}}